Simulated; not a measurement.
{"formula": "Ca2WO5", "space_group": "C2", "property": "relaxed structure and formation energy", "method": {"name": "r²SCAN", "program": "dft", "known_error": "On oxides and halides in our tests, it missed measured formation enthalpies by 0.07 eV per atom and volumes by 1% on average. Its competing phases and elements may have used one too. Put on one zero, their energies agreed within 0.13 meV per atom in nine of ten, but about one magnetic run in fifty ended in another state."}, "notes": ["A learned potential took the relaxation's first steps, and DFT finished it. No distortion of lower symmetry was looked for, except any that an order of spins or orbitals brings, so the crystal may be unstable against one.", "The values with spin–orbit coupling rest on a further run, with no atom moved. All the others leave it out.", "The hull is built from a list of measured and predicted phases of these elements, in the same method. Most of those were relaxed by a learned potential and then loosely by DFT, which in a few left the potential's cell as it was.", "In our tests the cohesive energies of 22 transition metals missed by 0.4 eV per atom on average, and a compound carries its elements' errors in proportion.", "A label such as O1 counts that element's sites, in the structure's order.", "The formation energy is relative to fcc Ca, bcc W and O₂ molecules.", "In a wide-gap oxide of Ti, V, Nb, Ta, Mo or W, the gap in r²SCAN is typically 0 to 15% below the measured edge of absorption, by our tests."], "values": {"formation_energy_eV_per_atom": -2.925, "energy_above_hull_meV_per_atom": 71, "cohesive_energy_eV_per_atom": 6.22, "band_gap_eV": 3.95, "gap_is_direct": false, "least_direct_gap_eV": 4.15, "density_g_per_cm3": 4.75, "volume_Å3_per_atom": 15.03, "magnetic_order": "none", "formation_energy_with_spin_orbit_eV_per_atom": -2.918, "band_gap_with_spin_orbit_eV": 3.88, "least_direct_gap_with_spin_orbit_eV": 4.04, "dimensions_of_bonding": 3, "is_polar": true, "nearest_neighbours_Å": {"W–O": 1.79, "Ca–O": 2.26}, "neighbours": {"Ca": "6 O (5 at 2.26 to 2.40 and 1 at 2.69 Å)", "W": "6 O (5 at 1.79 to 1.91 and 1 at 2.45 Å)", "O1": "2 W at 1.79 and 2.45 Å (180° apart) and 2 Ca at 2.69 Å", "O2": "1 W at 1.88 Å and 2 Ca at 2.26 and 2.32 Å", "O3": "1 W at 1.91 Å and 3 Ca (1 at 2.30, 1 at 2.31 and 1 at 2.40 Å)"}, "shortest_distances_of_other_pairs_Å": {"Ca–W": 3.27, "Ca–Ca": 3.46}, "lowest_mixture_of_other_formulas": [{"formula": "Ca3WO6", "space_group": "R-3", "share_of_atoms": 0.625, "formation_energy_eV_per_atom": -3.067, "structure_is_from": "the Materials Project"}, {"formula": "CaWO4", "space_group": "I4_1/a", "share_of_atoms": 0.375, "formation_energy_eV_per_atom": -2.876, "structure_is_from": "the Materials Project"}], "energy_above_that_mixture_meV_per_atom": 71}, "structure": {"cell": {"a": 10.57, "b": 4.236, "c": 6.498, "beta": 124.25}, "sites": [["Ca", "4c", 0.1922, 0, 0.7394], ["W", "2a", 0, 0.0603, 0], ["O", "2a", 0, 0.4826, 0], ["O", "4c", 0.0452, 0.9809, 0.3191], ["O", "4c", 0.2107, -0.0008, 0.125]], "relaxed_in": "r²SCAN", "before_relaxation": {"source": "a calculated one from the Alexandria database", "space_group": "C2", "cell": {"a": 11.025, "b": 4.097, "c": 6.63, "beta": 124.09}, "sites": [["Ca", "4c", 0.185, 0, 0.7352], ["W", "2a", 0, 0.0425, 0], ["O", "2a", 0, 0.4993, 0], ["O", "4c", 0.0435, 0.9933, 0.322], ["O", "4c", 0.2069, 0.0003, 0.1236]]}}, "notes_on_the_results": {"notes": ["Through its 6 O, Ca shares edges with 3 Ca and 3 W, and corners with 3 Ca (Ca–O–Ca 134 to 177°) and 1 W. Through its 6 O, W shares edges with 6 Ca, and corners with 2 Ca and 2 W (W–O–W 180°).", "Another structure of this formula, one from the Materials Project in space group P2_1/c, lies 29 meV per atom below the crystal. That structure has a formation energy of −2.954 eV per atom and 12.8 Å³ per atom, and is listed with 32 atoms in its primitive cell. On its own mesh of k-points, that structure's gap is 3.2 eV in r²SCAN.", "The Ca₃WO₆ in the mixture lies 8 meV per atom below a measured form, which is in space group P2_1/c (COD 1563081).", "No moments survive from a start with parallel spins.", "The band gap is indirect, from the zone-boundary point k = (1, 0, −0.5) to the zone-boundary point k = (0, 0, 0.5). The least direct gap lies at the zone-boundary point k = (1, 0, −0.5). Here k is in the reciprocal axes of the conventional cell."]}, "run_times": {"relaxation_and_ground_state": ["The learned potential PET-MAD, first guess at the structure, which DFT may not use (8 atoms): 10 s on 4 vCPUs (Intel Xeon).", "r²SCAN single point, 3 runs (8 atoms): from 9 s (45 k-points) to 17 s (360 k-points) on 4 vCPUs (AMD EPYC), summing to 38 s.", "r²SCAN relaxation (8 atoms, 72 k-points, 6 steps): 13 s on 4 vCPUs (AMD EPYC).", "r²SCAN single point with band energies, 2 runs (8 atoms, 72 k-points): 12 s (bands at 18 k-points) and 18 s (bands at 132 k-points) on 4 vCPUs (AMD EPYC).", "r²SCAN+SOC single point with band energies (8 atoms, 45 k-points, bands at 11 k-points): 15 s on 4 vCPUs (AMD EPYC).", "Together these used 7.1 vCPU-minutes."]}}